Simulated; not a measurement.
{"formula": "NbFeSb", "space_group": "F-43m", "property": "sound speeds, the Debye temperature, and rough estimates of the thermal conductivity", "method": {"name": "Christoffel's equation for sound, starting from the crystal as relaxed in BLYP", "program": "dft", "run_in": "BLYP", "by_quantity": ["Debye temperature, longitudinal speed of sound, transverse speed of sound: BLYP, from the elastic constants"], "in_general": "The elastic constants, from strained cells in the ground state's own method, give the speeds and the Debye temperature. Cahill's model gives the conductivity of a glass, and Slack's formula a rough one for the crystal, with no scattering calculated and the anharmonicity guessed from Poisson's ratio. In our test on 51 measured crystals, with r²SCAN's elastic constants, Slack's was typically off by a factor of 2.6, either way. The ground state's own program gives the stresses. Our own scripts fit the elastic constants to them, and apply the published formulas."}, "values": {"longitudinal_sound_speed_of_a_polycrystal_in_km/s": 5.38, "shear_sound_speed_of_a_polycrystal_in_km/s": 2.89, "Debye_mean_of_the_sound_speeds_in_km/s": 3.21, "highest_sound_speed_in_any_direction_in_km/s": 5.75, "lowest_sound_speed_in_any_direction_in_km/s": 2.6, "acoustic_impedance_of_a_polycrystal_in_MRayl": 43.7, "Debye_temperature_from_the_elastic_constants_in_K": 361, "least_lattice_thermal_conductivity_at_300_K_by_Cahill's_model_in_W/(m_K)": 0.8, "lattice_thermal_conductivity_at_300_K_by_Slack's_formula_in_W/(m_K)": 18.1}, "structure": {"cell": {"a": 6.048}, "sites": [["Nb", "4a", 0, 0, 0], ["Fe", "4c", 0.25, 0.25, 0.25], ["Sb", "4b", 0.5, 0.5, 0.5]], "relaxed_in": "BLYP", "starting_structure": "a calculated one from the Materials Project"}, "notes_on_the_results": {"notes": ["Sound, from the elastic constants by the DFT code's BLYP: in a polycrystal 5.38 km/s lengthwise and 2.89 in shear, from a bulk modulus of 145 GPa, a shear modulus of 67.8 GPa and a density of 8.12 g/cm³. Its acoustic impedance is 43.7 MRayl.", "The three waves' speeds in km/s are 5.75, 2.60 and 2.60 along a. Over all directions they range from 2.60 to 5.75.", "Debye temperature: 361 K, from a mean speed of 3.21 km/s, which is over the single crystal's directions and weights the slowest waves most.", "Cahill's model gives 0.80 W/(m K) at 300 K for the conductivity that its lattice would have as a glass, which is roughly the least that it could have.", "Slack's formula gives 18 W/(m K) at 300 K, for 3 atoms in the primitive cell and a Grüneisen parameter of 1.76, which is only guessed from Poisson's ratio, 0.30. No scattering of phonons was calculated."]}, "run_times": {"this_calculation": ["BLYP relaxation in a fixed cell for the elastic constants, 2 runs (3 atoms, 1,024 k-points): 10 s (3 steps) and 12 s (4 steps) on 4 vCPUs (AMD EPYC)."]}}